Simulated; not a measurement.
{"step": "Ti(CH3)Cl3* → Ti(CH2)Cl3* + H*", "face": "C49-TiSi₂(021)", "about": "Part of a network of reactions for the thermal atomic layer deposition of TiSi2 on itself. The slab was cut from the crystal at rev-vdW-DF2's lattice (a = 3.537, b = 13.585, c = 3.572 Å), and is 8.6 Å thick, with its lowest 56% of atoms held and Si outermost. In rev-vdW-DF2 it had the lowest surface energy, by only 0.1%, of 34 endings of 9 low-index faces that aren't polar, each in its smallest cell, at chemical potentials midway between those of the film's equilibria with its two neighbouring solids. In rev-vdW-DF2's tests of this slab with Cl, CO and an adatom, a finer k-mesh than the energies' moved an energy of adsorption by up to 0.010 eV (0.7%), a wider cell (where the site was the same) by 0.01 eV (0.8%), and more held layers by 0.04 eV (3.3%), where the percentages are of those energies' mean size. By rev-vdW-DF2's static energies this ending would take up more Si even at the film's Si-poor limit, so a lone fragment here binds to a face that would probably be partly covered. The solid TiSi2 of a cycle's reactions is the usual form, against which this one's static energy is -0.015 eV an atom in rev-vdW-DF2. The film is taken to be this form of the crystal, though it may grow in another, or be amorphous.", "method": "Plane-wave PAW DFT in our DFT code. rev-vdW-DF2 made the structures and vibrations, from starts that learned potentials proposed, and r²SCAN+rVV10, optB88-vdW and RPBE are single points on those structures. optB88-vdW is close kin to rev-vdW-DF2, so their agreement shows little, and RPBE has no dispersion, so it binds large fragments too weakly. A star marks what is adsorbed. Each fragment is alone in its cell on a clean face, where a film that grows is crowded and rough. Energies are electronic, with no zero-point energy unless they say so. The slab is Ti30Si60, with its lowest 50 atoms held, in a cell of 1.36 nm² by 27.5 Å, with a dipole correction. Its k-mesh is 2×2 shifted for structures and 3×3 for energies, which are extrapolated from a Gaussian smearing of 0.2 eV. Each energy had a search for lower electronic states. rev-vdW-DF2's also tested for a magnet, and the other methods have spin only where it found one. Wavenumbers are with the slab held still, so by the reduced mass the stretch of a bond to one of its atoms is too low, by up to about half where that atom is much the lighter. Reactants and products are each at their lowest found, and apart, from runs that aren't among those timed here. For a metal complex that any cycle doses, a whole silane, H2, O2, O3 and N2O, that is only among the forms in which it lands from the gas. Free molecules and solids were relaxed in rev-vdW-DF2 too, in cells and meshes of their own, and each method has one cutoff for them and the slab. Atoms count as bonded within 1.22 times the sum of their covalent radii plus 0.1 Å, and hollows of different stacking aren't told apart.", "search": "The learned potential PET-MAD began 18 scans and 40 guesses with the bonds half made, and refined the lowest, which it also tried at 24 other places. Another learned potential climbed from 32 copies of the lowest tops. DFT tried 3 of the lowest paths, and a lower one may exist. Moves between sites and conformers are taken to be faster than the step. One calculator jumped between all these structures, which is the likely cause of any warning on its trajectory's energy.", "known_errors": ["Against 15 barriers of small molecules on Ru, Rh, Ir and NiAl, derived from measurements (three are those of functionals that match molecular beams, one of them RPBE), the mean absolute error was 0.41 eV (46% of the mean size) in rev-vdW-DF2, 0.50 (55%) in r²SCAN+rVV10, 0.35 (39%) in optB88-vdW and 0.16 (18%) in RPBE. On average rev-vdW-DF2 put the 7 from the gas 0.56 eV (77%) too low, the 5 splittings on the surface 0.29 eV (31%) too low and the 3 recombinations 0.28 eV (22%) too high. In rev-vdW-DF2, 29 differences between them of over 0.2 eV (0.87 on average) were 58% off, and 86% had the right sign. So rev-vdW-DF2 missed our pass mark (0.2 eV and 25%, with differences under 50% off and 85% right in sign). RPBE met it. Trends between faces are barely tested. No measured case had a halogen, a precursor or a large ligand, or was on Mo or a silicide.", "In all 26 whole reactions that were checked against tabulated enthalpies (of metal halides, carbonyls and RuO₄), all four methods put the way from the gaseous precursor to the film too far uphill, by a mean 1.6 to 1.9 eV a molecule (47% to 57% of the mean size). Their spread doesn't show this error, and how it's shared among the steps is unknown.", "A random 162 steps were searched again on PET-MAD alone, about three times as hard and from another seed. In rev-vdW-DF2 its top was over 0.1 eV lower (about 14% of a typical barrier) in 24, and that much higher in 11. Only 10 of the lower ones were converged saddles that lead to the products, and those were at most 0.5 eV lower.", "As a test of the program alone, VASP made r²SCAN+rVV10 single points on the same structures for 1099 steps of smaller fragments without spin. Its barriers differed from our DFT code's by a mean 0.004 eV (0.6% of their mean size), and by at most 0.03."], "outcome": "The top is a saddle that was converged on DFT's forces, with a negative curvature along its mode. DFT relaxations from its two sides gave the structures before and after it. Those could stop at 0.05 eV/Å, so either may be a shelf and no true minimum. It's the highest point of a path of several stages, not all of which DFT followed.", "top_above_the_reactants_eV": {"rev-vdW-DF2": 0.78, "r²SCAN+rVV10": 0.72, "optB88-vdW": 0.96, "RPBE": 1.32, "range": "0.60 eV, 63% of their mean size (0.24 eV without RPBE)"}, "top_above_the_free_molecule_eV": {"rev-vdW-DF2": 0.34, "r²SCAN+rVV10": 0.24, "optB88-vdW": 0.39, "RPBE": 1.6, "range": "1.36 eV, 212% of their mean size (0.15 eV without RPBE)", "signs": "agree"}, "reaction_energy_eV": {"rev-vdW-DF2": -1.22, "r²SCAN+rVV10": -1.29, "optB88-vdW": -1.06, "RPBE": -0.45, "range": "0.84 eV, 84% of their mean size (0.23 eV without RPBE)", "signs": "agree"}, "rates": {"about": "By transition-state theory, at kT/h over the highest in free energy of the top and the two sides, with no tunnelling, diffusion or count of equivalent paths. Where two fragments meet, a constant is per site, and is to be multiplied by both coverages. The adsorbate's atoms vibrate harmonically on a rigid slab, with imaginary modes and those under 50 cm⁻¹ raised to that, which understates the entropy of what is loosely bound.", "°C": [200, 300, 400], "forward": {"rev-vdW-DF2_zero_point_change_to_the_top_eV": -0.17, "rev-vdW-DF2_prefactor_over_the_top_at_300_°C_per_s": "2.9e+11", "log10_rate_constant_per_s": {"rev-vdW-DF2": [4.9, 6.0, 6.9], "r²SCAN+rVV10": [5.6, 6.6, 7.4], "optB88-vdW": [3.0, 4.5, 5.5], "RPBE": [-0.9, 1.3, 2.8], "range": [6.5, 5.3, 4.6], "range_without_RPBE": [2.6, 2.1, 1.9]}}, "backward": {"rev-vdW-DF2_zero_point_change_to_the_top_eV": -0.07, "rev-vdW-DF2_prefactor_over_the_top_at_300_°C_per_s": "1.2e+13", "log10_rate_constant_per_s": {"rev-vdW-DF2": [-7.5, -3.9, -1.3], "r²SCAN+rVV10": [-7.6, -4.0, -1.4], "optB88-vdW": [-7.8, -4.1, -1.5], "RPBE": [-5.1, -1.9, 0.4], "range": [2.7, 2.2, 1.9], "range_without_RPBE": [0.3, 0.2, 0.2]}}, "from_the_gas": {"about": "Of an ideal gas that is trapped at every collision, and then either leaves or takes this step, on 15 sites a nm².", "collisions_per_site_and_s_at_10_Pa": [6200.0, 5600.0, 5200.0], "log10_chance_per_collision": {"rev-vdW-DF2": [-7.2, -6.6, -6.2], "r²SCAN+rVV10": [-6.2, -5.8, -5.5], "optB88-vdW": [-7.8, -7.1, -6.6], "RPBE": [-20.6, -17.7, -15.7], "range": [14.4, 11.9, 10.2], "range_without_RPBE": [1.6, 1.3, 1.1]}}}, "in_rev-vdW-DF2": {"apart": {"Ti(CH3)Cl3*": "no bond to the slab", "Ti(CH2)Cl3*": "Ti to 2 Si and 1 Ti; C to 1 Si and 1 Ti; Cl to 1 Ti", "H*": "H to 1 Si"}, "along_the_path": {"before": {"eV_against_the_top_on_the_structures_mesh": -1.08, "parting_C2–H5_Å": 1.1, "bonded": "Ti to 1 Si and 1 Ti; C to 1 Si; Cl to 1 Si and 1 Ti"}, "top": {"eV_against_the_top_on_the_structures_mesh": 0.0, "parting_C2–H5_Å": 1.61, "bonded": "Ti to 1 Si and 1 Ti; C to 1 Si; H to 1 Si; Cl to 1 Si and 1 Ti"}, "after": {"eV_against_the_top_on_the_structures_mesh": -1.18, "parting_C2–H5_Å": 4.23, "bonded": "Ti to 1 Si; C to 1 Si; H to 1 Si and 1 Ti; Cl to 1 Si and 1 Ti"}}, "at_the_top": {"bonds_to_the_slab_Å": {"Ti1–Si(s)": [2.58], "Ti1–Ti(s)": [3.35], "C2–Si(s)": [1.92], "H5–Si(s)": [1.71], "Cl8–Si(s)": [2.35], "Cl8–Ti(s)": [2.61]}, "own_bonds_Å": {"Ti1–C2": 2.17, "C2–H3": 1.1, "C2–H4": 1.1, "Ti1–Cl6": 2.23, "Ti1–Cl7": 2.19, "Ti1–Cl8": 2.45}, "bader_charge_e": -1.1, "bader_charges_e": {"Ti1": 1.7, "C2": -1.02, "H3": 0.07, "H4": 0.07, "H5": -0.14, "Cl6": -0.55, "Cl7": -0.53, "Cl8": -0.7}, "work_function_eV": {"clean": 4.95, "with_it": 4.95}, "d_band_centre_of_the_bonded_atoms_when_clean_eV": 1.01, "largest_move_of_a_slab_atom_Å": 0.4, "wavenumbers_cm-1": "1273i 17 48 59 65 73 113 127 158 173 208 226 387 401 432 461 515 622 660 878 1098 1275 2947 3046", "structure_Å": "Ti1 0.00 0.00 2.19; C2 1.84 1.08 1.81; H3 1.41 1.98 2.27; H4 2.57 0.56 2.43; H5 2.86 2.11 1.11; Cl6 -1.03 1.46 3.53; Cl7 0.71 -1.83 3.18; Cl8 -2.14 -0.74 1.26; Ti(s) -1.16 0.23 -0.95; Si(s) 1.38 0.44 0.06; Si(s) 3.47 2.90 -0.28; Si(s) -3.02 -1.90 -0.58"}}, "notes": ["Ti(CH3)Cl3* is taken as it lands from the gas, with no full bond from its Ti to the slab. A form with one may be much lower, and may be the one in which it lands on another face.", "In RPBE the reactant lies above the free molecule at this structure, so that method's rates here mean little."], "run_times": ["a search for a fragment's poses with the learned potential PET-MAD (98 atoms): 825 s on 16 vCPUs (Intel Xeon).", "a search for a step's saddles with the learned potential PET-MAD (98 atoms): 2,851 s on 16 vCPUs (AMD EPYC).", "rev-vdW-DF2 search for a saddle and its ends in our DFT code, with the learned potential PET-MAD choosing the steps, 2 runs (98 atoms): 1,210 to 3,550 s each on 16 vCPUs (AMD EPYC).", "rev-vdW-DF2 relaxation of a slab in our DFT code (90 atoms): 52 s on 16 vCPUs (Intel Xeon).", "rev-vdW-DF2 single point on a slab in our DFT code, with a search for lower electronic states, 3 runs (90 to 98 atoms): 22 to 345 s each on 16 vCPUs (AMD EPYC).", "r²SCAN+rVV10 single point on a slab in our DFT code, with a search for lower electronic states, 2 runs (90 to 98 atoms): 124 to 211 s each on 16 vCPUs (AMD EPYC).", "optB88-vdW single point on a slab in our DFT code, with a search for lower electronic states, 2 runs (90 to 98 atoms): 68 to 82 s each on 16 vCPUs (AMD EPYC, Intel Xeon).", "RPBE single point on a slab in our DFT code, with a search for lower electronic states, 2 runs (90 to 98 atoms): 38 to 50 s each on 16 vCPUs (AMD EPYC).", "searches for saddles and their ends with a learned potential, and not DFT (98 atoms): 25 s on one shared H100.", "rev-vdW-DF2 force constants of an adsorbate by finite differences in our DFT code, 2 runs (98 atoms): 743 to 1,235 s each on 16 vCPUs (AMD EPYC, Intel Xeon)."]}